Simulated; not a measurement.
{"formula": "BaIr2Ga9", "space_group": "P6/mmm", "property": "Bader charges", "method": {"name": "r²SCAN, with Bader's analysis of the density", "program": "our DFT code", "known_error": "In our tests on over 100 crystals, our DFT code's and VASP's mean charges of an element differed by 0.01 e in the median, and by about 0.3 e at most, in perchlorates, where our DFT code's match a calculation with all the electrons."}, "notes": ["Sites are numbered by element in the order of the structure's list, and are given only where an element's atoms differ by 0.05 e or more.", "A Bader charge is not an oxidation state: in a salt it's usually smaller, and in an alloy it also counts how the atoms share the space.", "Our own script averages the atoms' charges, and gives any maximum of the density on a bond between two like atoms of a non-metal or metalloid to those atoms.", "Electrons between the atoms, as in an electride, count as an atom's unless the density has a maximum there.", "The values leave out spin–orbit coupling."], "structure": {"cell": {"a": 8.126, "c": 4.03}, "sites": [["Ba", "1a", 0, 0, 0], ["Ir", "2c", "1/3", "2/3", 0], ["Ga", "3f", 0.5, 0, 0], ["Ga", "6m", 0.2064, 0.4128, 0.5]], "relaxed_in": "r²SCAN", "starting_structure": "a calculated one from the Alexandria database"}, "values": {"mean_charges_e": {"Ba": 1.28, "Ir": -1.49, "Ga": 0.19}, "charges_of_unlike_sites_e": {"Ga1": 0.46, "Ga2": 0.05}, "mean_basin_volumes_Å3": {"Ba": 27.4, "Ir": 21.8, "Ga": 17.7}}, "ground_state": {"method": "r²SCAN", "program": "our DFT code", "energy_above_hull_meV_per_atom": 13, "magnetic_order": "none"}, "run_times": {"this_property": ["Our DFT code, r²SCAN single point with Bader charges (12 atoms, 432 k-points): 57 s on 4 vCPUs (AMD EPYC)."]}}